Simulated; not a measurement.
{"formula": "AsS2", "space_group": "P-1", "property": "Seebeck coefficient against doping and temperature", "of": {"carriers": "electrons"}, "method": {"name": "Boltzmann equation at a constant relaxation time, on r²SCAN's bands with spin–orbit coupling and without rVV10", "program": "The DFT code and BoltzTraP2 26.3.1", "known_error": "In our only tests with gaps over 1 eV in r²SCAN, on three oxides and TiCoSb, whose gaps reach 2.2 eV, it fell short of all 14 measured coefficients, typically by a third."}, "notes": ["BoltzTraP2 interpolated the bands from 694 k-points that symmetry leaves distinct, and misses further points near the edges by about 1 meV.", "Each mass is that of one parabolic band with as many electrons and the same conductivity or Seebeck coefficient.", "The values without an axis are for grains of all orientations side by side. In so low a symmetry the axes are the conductivity's principal ones, which are found anew at each doping and temperature.", "While one sign of carrier conducts, the coefficient depends on how the relaxation time changes with energy, and not on its length. The second set of values has scattering in proportion to the density of states, which in doped crystals missed measurements by more, nearly always falling short, and sometimes had the wrong sign.", "Doping only moves the Fermi level in the static crystal's bands, which is crude at 10²¹ per cm³. Phonon drag and polarons are left out, and whether the crystal can be so doped or so heated isn't calculated.", "The remaining notes are on the crystal's structure and ground state.", "The gap in r²SCAN+rVV10 is typically 20 to 30% too narrow, by our tests."], "caution": "Some of these results are doubtful; see the notes after them.", "values": {"net_doping_per_cm3": [1e+18, 1e+19, 1e+20, 1e+21], "seebeck_coefficient_microvolt_per_K": {"300 K": [-601, -404, -218, -74], "600 K": [-700, -502, -306, -130], "900 K": [-750, -552, -355, -168]}, "seebeck_coefficient_with_scattering_by_density_of_states_microvolt_per_K": {"300 K": [-500, -306, -143, -43], "600 K": [-630, -432, -243, -90], "900 K": [-694, -496, -302, -129]}, "seebeck_coefficient_by_axis_microvolt_per_K": {"best conducting": {"300 K": [-606, -409, -222, -71], "600 K": [-699, -501, -306, -128], "900 K": [-749, -550, -353, -165]}, "second": {"300 K": [-598, -402, -217, -76], "600 K": [-700, -502, -307, -130], "900 K": [-749, -551, -354, -166]}, "third": {"300 K": [-592, -395, -210, -79], "600 K": [-699, -501, -307, -138], "900 K": [-757, -559, -362, -178]}}, "conductivity_over_relaxation_time_1e18_per_ohm_m_s": {"300 K": [0.036, 0.35, 3.4, 27], "600 K": [0.03, 0.29, 2.9, 26], "900 K": [0.026, 0.26, 2.6, 24]}, "conductivity_over_relaxation_time_by_axis_1e18_per_ohm_m_s": {"best conducting": {"300 K": [0.055, 0.55, 5.3, 44], "600 K": [0.047, 0.46, 4.6, 41], "900 K": [0.041, 0.41, 4.1, 37]}, "second": {"300 K": [0.034, 0.34, 3.2, 25], "600 K": [0.028, 0.28, 2.7, 24], "900 K": [0.025, 0.25, 2.5, 22]}, "third": {"300 K": [0.018, 0.18, 1.6, 12], "600 K": [0.014, 0.14, 1.4, 12], "900 K": [0.013, 0.13, 1.3, 12]}}, "undoped_seebeck_coefficient_microvolt_per_K": {"900 K": 19}, "undoped_seebeck_coefficient_with_scattering_by_density_of_states_microvolt_per_K": {"900 K": -143}, "undoped_seebeck_coefficient_by_axis_microvolt_per_K": {"best conducting": {"900 K": 365}, "second": {"900 K": -306}, "third": {"900 K": -847}}, "undoped_conductivity_over_relaxation_time_1e18_per_ohm_m_s": {"900 K": 0.00055}, "undoped_conductivity_over_relaxation_time_by_axis_1e18_per_ohm_m_s": {"best conducting": {"900 K": 0.00093}, "second": {"900 K": 0.00058}, "third": {"900 K": 0.00015}}, "undoped_carriers_of_each_sign_per_cm3": {"900 K": 1e+16}, "fermi_level_above_the_conduction_band_bottom_eV": {"300 K": [-0.11, -0.05, 0.02, 0.14], "600 K": [-0.29, -0.17, -0.04, 0.12], "900 K": [-0.49, -0.31, -0.12, 0.09]}, "conductivity_mass_in_electron_masses": {"300 K": [0.79, 0.8, 0.83, 1.0], "600 K": [0.95, 0.96, 0.97, 1.1], "900 K": [1.1, 1.1, 1.1, 1.2]}, "seebeck_mass_in_electron_masses": {"300 K": [2.3, 2.3, 2.4, 2.5], "600 K": [2.5, 2.5, 2.5, 2.5], "900 K": [2.4, 2.4, 2.4, 2.4]}, "highest_power_factor_over_relaxation_time_1e10_W_per_m_K2_s": {"300 K": 19, "600 K": 44, "900 K": 67}, "doping_at_that_power_factor_per_cm3": {"300 K": 3e+20, "600 K": 7e+20, "900 K": 1e+21}, "seebeck_coefficient_at_that_power_factor_microvolt_per_K": {"300 K": -147, "600 K": -154, "900 K": -168}, "gap_of_these_bands_eV": 1.7}, "structure": {"cell": {"a": 3.878, "b": 5.65, "c": 7.351, "alpha": 68.69, "beta": 75.16, "gamma": 83.05}, "sites": [["As", "2i", 0.2328, 0.427, 0.2235], ["S", "2i", 0.2674, 0.7641, 0.9393], ["S", "2i", 0.4727, 0.3548, 0.6394]], "relaxed_in": "r²SCAN+rVV10", "starting_structure": "a calculated one from the Alexandria database"}, "ground_state": {"method": "r²SCAN+rVV10", "program": "dft", "energy_above_hull_meV_per_atom": 78, "magnetic_order": "none"}, "notes_on_the_results": {"notes": ["The bands have a gap of 1.70 eV, against a gap of 1.72 eV without spin–orbit coupling.", "Within 0.3 eV of their bottom, the conduction bands have minima at a point near k = (0.14, −0.19, 0.37) (2 valleys), at the zone-boundary point k = (0, 0.5, 0.5) (one valley, 0.02 eV higher), at a point near k = (0.01, 0.07, 0.38) (2 valleys, 0.03 eV higher), at a point near k = (0.27, 0.24, −0.2) (2 valleys, 0.13 eV higher) and further off at other points. Here k is in the reciprocal axes of the conventional cell. Valleys with a barrier of under 15 meV between them count as one.", "The undoped values hang on the gap, and the coefficient above all on the assumption that electrons and holes have the same relaxation time. At 900 K the two sets disagree even in its sign, so the bands alone don't settle it. At 900 K they hold only for a perfect crystal, since a real one's defects can outnumber so few carriers. At 900 K the coefficient can be tens of μV/K off, since the sums count no state over 18 kT from the Fermi level. At 300 and 600 K the gap is too wide for the sums to give them.", "The highest power factor is sought among the dopings of 10¹⁷ to 10²¹ per cm³ that give the coefficient the carriers' own sign, and leave the Fermi level within 0.5 eV of the gap. At 900 K it is still rising at one of those limits.", "The remaining notes are on the crystal's structure and ground state.", "Another structure of this formula, one from OQMD in space group C2, whose strongest bonds, judged by their lengths, form layers, lies 62 meV per atom below the crystal.", "Another structure of this formula, one from the Materials Project in space group P2_1, lies 59 meV per atom below the crystal."]}, "run_times": {"this_property": ["r²SCAN single point, 2 runs (6 atoms): 9 s (72 k-points) and 17 s (300 k-points) on 4 vCPUs (AMD EPYC).", "r²SCAN single point with band energies (6 atoms, 72 k-points, bands at 261 k-points): 6 s on 16 vCPUs (AMD EPYC).", "r²SCAN single point with band energies, 3 runs (6 atoms, 72 k-points): from 7 s (bands at 15 k-points) to 14 s (bands at 134 k-points) on 4 vCPUs (AMD EPYC), summing to 30 s.", "r²SCAN+SOC single point with band energies, 3 runs (6 atoms, 72 k-points): from 12 s (bands at 151 k-points) to 17 s (bands at 310 k-points) on 16 vCPUs (AMD EPYC), summing to 45 s.", "BoltzTraP2, band interpolation and Boltzmann transport (6 atoms, 7 bands, 694 irreducible k-points): 11 s on 4 vCPUs (AMD EPYC).", "BoltzTraP2, band interpolation and search for valleys (6 atoms, 7 bands, 694 irreducible k-points): 8 s on 4 vCPUs (AMD EPYC).", "Together these used 19 vCPU-minutes."]}}